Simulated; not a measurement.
{"formula": "CsSbCl6", "space_group": "C2/c", "property": "relaxed structure and formation energy", "method": {"name": "r²SCAN+rVV10", "program": "dft"}, "notes": ["A learned potential took the relaxation's first steps, and DFT finished it. No distortion of lower symmetry was looked for, except any that an order of spins or orbitals brings, so the crystal may be unstable against one.", "The values with spin–orbit coupling rest on a further run, with no atom moved. All the others leave it out.", "The hull is built from a list of measured and predicted phases of these elements, in the same method. Most of those were relaxed by a learned potential and then loosely by DFT, which in a few left the potential's cell as it was.", "A label such as Cl1 counts that element's sites, in the structure's order.", "The formation energy is relative to bcc Cs, rhombohedral Sb and Cl₂ molecules.", "The relaxed crystal is itself among the listed phases, one from the Materials Project.", "The gap of a halide in r²SCAN+rVV10 is typically 25 to 35% too narrow, by our tests."], "caution": "Some of these results are doubtful; see the notes after them.", "structure": {"cell": {"a": 12.176, "b": 6.334, "c": 12.263, "beta": 101.98}, "sites": [["Cs", "4e", 0, 0.1126, 0.25], ["Sb", "4c", 0.25, 0.25, 0], ["Cl", "8f", 0.0767, 0.3857, 0.8935], ["Cl", "8f", 0.1528, 0.058, 0.5402], ["Cl", "8f", 0.2142, 0.4186, 0.1638]], "relaxed_in": "r²SCAN+rVV10", "before_relaxation": {"source": "a calculated one from the Materials Project", "space_group": "C2/c", "cell": {"a": 12.37, "b": 6.55, "c": 12.496, "beta": 102.58}, "sites": [["Cs", "4e", 0, 0.121, 0.25], ["Sb", "4c", 0.25, 0.25, 0], ["Cl", "8f", 0.0783, 0.3751, 0.8922], ["Cl", "8f", 0.1561, 0.0481, 0.5418], ["Cl", "8f", 0.2137, 0.4185, 0.1586]]}}, "values": {"formation_energy_eV_per_atom": -1.395, "energy_above_hull_meV_per_atom": 0, "cohesive_energy_eV_per_atom": 2.83, "band_gap_eV": 2.51, "gap_is_direct": true, "least_direct_gap_eV": 2.51, "density_g_per_cm3": 3.36, "volume_Å3_per_atom": 28.91, "magnetic_order": "none", "formation_energy_with_spin_orbit_eV_per_atom": -1.391, "band_gap_with_spin_orbit_eV": 2.51, "least_direct_gap_with_spin_orbit_eV": 2.51, "dimensions_of_bonding": 3, "is_polar": false, "nearest_neighbours_Å": {"Sb–Cl": 2.39, "Cs–Cl": 3.58}, "neighbours": {"Cs": "12 Cl at 3.58 to 3.67 Å [CsCl₁₂ anticuboctahedron]", "Sb": "6 Cl (4 at 2.39 and 2 at 2.40 Å) [SbCl₆ octahedron]", "Cl1": "1 Sb at 2.40 Å and 2 Cs at 3.64 and 3.66 Å", "Cl2": "1 Sb at 2.39 Å and 2 Cs at 3.64 and 3.67 Å", "Cl3": "1 Sb at 2.39 Å and 2 Cs at 3.58 and 3.63 Å"}, "lowest_mixture_of_other_formulas": [{"formula": "Cs2SbCl6", "space_group": "I4_1/amd", "share_of_atoms": 0.562, "formation_energy_eV_per_atom": -1.7, "structure_is_from": "the Materials Project"}, {"formula": "SbCl5", "space_group": "P2_1/c", "share_of_atoms": 0.375, "formation_energy_eV_per_atom": -0.907, "structure_is_from": "the Materials Project"}, {"formula": "Cl2", "space_group": "Cmce", "share_of_atoms": 0.062, "formation_energy_eV_per_atom": -0.207, "structure_is_from": "the Materials Project"}], "energy_above_that_mixture_meV_per_atom": -85}, "notes_on_the_results": {"notes": ["Learned potentials relaxed some other structures of this formula and put them higher, and DFT didn't calculate them, so one may still be lower. The nearest is in space group P4_2/m, and is estimated to lie about 55 meV per atom higher.", "No moments survive from a start with parallel spins.", "The band gap is direct, at Γ."], "on_the_method": {"known_error": "On compounds with a large volume per atom in our tests, it missed measured formation enthalpies by 0.06 eV per atom and volumes by 1.7% on average. Its competing phases and elements may have used any of our builds. Put on one zero, their energies agreed within 0.13 meV per atom in nine of ten, but about one magnetic run in fifty ended in another state."}}, "run_times": {"relaxation_and_ground_state": ["The learned potential PET-MAD, first guess at the structure, which DFT may not use (16 atoms): 11 s on 4 vCPUs (AMD EPYC).", "r²SCAN+rVV10 single point, 2 runs (16 atoms): 7 s (24 k-points, spin-polarised) and 12 s (80 k-points) on 16 vCPUs (Intel Xeon).", "r²SCAN+rVV10 single point (16 atoms, 18 k-points): 25 s on 4 vCPUs (Intel Xeon).", "r²SCAN+rVV10 relaxation (16 atoms, 24 k-points, 5 steps): 10 s on 16 vCPUs (Intel Xeon).", "r²SCAN+rVV10 single point with band energies (16 atoms, 24 k-points, bands at 64 k-points): 17 s on 16 vCPUs (Intel Xeon).", "r²SCAN+rVV10 single point with band energies (16 atoms, 24 k-points, bands at 5 k-points): 31 s on 4 vCPUs (Intel Xeon).", "r²SCAN+rVV10+SOC single point with band energies (16 atoms, 18 k-points, bands at 10 k-points): 23 s on 16 vCPUs (Intel Xeon).", "Together these used 23 vCPU-minutes."]}}